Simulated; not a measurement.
{"formula": "FePd5Ag2", "space_group": "I4/mmm", "property": "band gap", "method": {"name": "HSE06, without phonons or spin–orbit coupling", "program": "dft", "known_error": "In our tests HSE06 closed several narrow gaps, of up to 0.3 eV, and an optical one of 0.75 eV. A zero can also be false where the real crystal has a lower symmetry."}, "notes": ["The remaining notes are on the crystal's structure and ground state.", "r²SCAN puts the magnetic metals Cr, Fe and Co too low in energy beside many of their compounds, so one that has been made can seem unstable, most of all where that element is among its competing phases.", "r²SCAN can give a metal moments that are too large, or that the real one lacks, and can choose the wrong order."], "values": {"band_gap_eV": 0.0}, "structure": {"cell": {"a": 3.973, "c": 15.431}, "sites": [["Fe", "2a", 0, 0, 0], ["Pd", "2b", 0, 0, 0.5], ["Pd", "8g", 0, 0.5, 0.1178], ["Ag", "4e", 0, 0, 0.2499]], "relaxed_in": "r²SCAN", "starting_structure": "a calculated one from the Alexandria database"}, "ground_state": {"method": "r²SCAN", "program": "dft", "energy_above_hull_meV_per_atom": 13, "band_gap_eV": 0.0, "magnetic_order": "antiferromagnetic"}, "run_times": {"this_property": ["HSE06 single point with band energies (16 atoms, 98 k-points, bands at 10 k-points, spin-polarised): 76 s on 32 vCPUs (AMD EPYC).", "HSE06 single point (16 atoms, 98 k-points, spin-polarised): 96 s on 16 vCPUs (AMD EPYC).", "Together these used 66 vCPU-minutes."]}}